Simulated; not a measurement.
{"formula": "Zn3(PO4)2", "space_group": "C2/c", "property": "surface energy and band edges", "of": {"face": "(0 0 1)", "termination": "ZnO, with O at 0.18 Å beneath it as cut"}, "method": {"name": "r²SCAN on a slab, with HSE06 for the band edges that are marked so", "program": "dft", "known_error": "In our tests on ten faces, ionisation energies were on average 0.4 eV off in HSE06 and 0.8 in r²SCAN, and up to 1.1 and 1.7 too low (MgO), and seven faces' affinities 0.3 and 0.4 eV off on average, and up to 0.9 and 1.2; the surface energy is untested."}, "notes": ["Those differ slightly, which adds to the error of any difference between the runs, and can by itself fail a check.", "The band edges are the crystal's own, and leave out the face's states in the gap.", "The cut breaks 8.6 Zn–O (2.01 Å) bonds per nm², for the two new faces together.", "The slab is bare and stoichiometric. A learned potential (PET-OMat) chose its cut and starting positions, from which r²SCAN relaxed it, with its middle held. A reconstruction may have been missed.", "The remaining notes are on the crystal's structure and ground state.", "The gap in r²SCAN is typically 20 to 30% too narrow, by our tests."], "caution": "Some of these results are doubtful; see the notes after them.", "structure": {"cell": {"a": 8.192, "b": 5.647, "c": 14.971, "beta": 105.07}, "sites": [["Zn", "4e", 0, 0.2479, 0.25], ["Zn", "8f", 0.2323, 0.4456, 0.9323], ["P", "8f", 0.1597, 0.4296, 0.6286], ["O", "8f", 0.0074, 0.4702, 0.3542], ["O", "8f", 0.1191, 0.1942, 0.5779], ["O", "8f", 0.209, 0.0813, 0.2789], ["O", "8f", 0.2173, 0.3931, 0.0629]], "relaxed_in": "r²SCAN", "starting_structure": "a measured one from the Crystallography Open Database", "slab": {"atoms": 52, "thickness_A": 28.9, "surface_cell": {"a": 4.97, "b": 4.97, "gamma": 110.8}}}, "values": {"surface_energy_J_per_m2": 0.46, "ionisation_energy_eV": 8.43, "electron_affinity_eV": 4.22, "ionisation_energy_hse06_eV": 9.33, "electron_affinity_hse06_eV": 3.76, "gap_at_face_eV": 3.74, "filled_surface_states_above_valence_top_eV": 0.47, "tensile_surface_stress_averaged_over_directions_N_per_m": -1.0, "outer_atoms_move_out_from_slab_middle_A": {"Zn": -0.81, "O": -0.32}}, "ground_state": {"method": "r²SCAN", "program": "dft", "energy_above_hull_meV_per_atom": 0, "magnetic_order": "none"}, "notes_on_the_results": {"notes": ["The surface stress isn't converged with thickness: a thinner slab gives -1.3 N/m."]}, "run_times": {"this_property": ["The learned potential PET-OMat, first guess at the structure, which DFT may not use (26 atoms): 10 s on 4 vCPUs (Intel Xeon).", "The learned potential PET-OMat, screening and relaxations of candidate slabs, 3 runs (at most 128 atoms): from 2.1 min (1 face) to 11 min (15 faces) on 16 vCPUs, summing to 17 min.", "r²SCAN relaxation in a fixed cell, 5 runs (cell with vacuum): from 16 s (26 atoms, 16 k-points, 9 steps) to 62 s (78 atoms, 8 k-points, 9 steps) on 16 vCPUs (AMD EPYC), summing to 3.5 min.", "r²SCAN single point, 6 runs (cell with vacuum): from 13 s (26 atoms, 25 k-points) to 45 s (130 atoms, 10 k-points) on 16 vCPUs (AMD EPYC), summing to 2.6 min.", "r²SCAN single point, 4 runs (26 atoms): from 10 s (9 k-points, cell with vacuum) to 24 s (60 k-points) on 4 vCPUs (AMD EPYC), summing to 71 s.", "r²SCAN single point with band energies, 2 runs (cell with vacuum): 50 s (52 atoms, 25 k-points, bands at 38 k-points) and 2.6 min (130 atoms, 10 k-points, bands at 22 k-points) on 16 vCPUs (AMD EPYC).", "r²SCAN single point with band energies, 2 runs (26 atoms, bands at 1 k-point): 9 s (15 k-points) and 13 s (30 k-points) on 4 vCPUs (AMD EPYC).", "HSE06 single point (26 atoms, 15 k-points): 15 s on 16 vCPUs (AMD EPYC).", "HSE06 single point, 2 runs (cell with vacuum): 1.8 min (26 atoms, 9 k-points) and 40 min (78 atoms, 3 k-points) on 16 vCPUs (AMD EPYC).", "Together these used 18 vCPU-hours.", "These runs were for 3 cuts of its faces together."]}}